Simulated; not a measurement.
{"formula": "Pu3GeC", "space_group": "P6_3/mmc", "property": "Bader charges", "method": {"name": "r²SCAN, with Bader's analysis of the density", "program": "our DFT code", "known_error": "In our tests on over 100 crystals, our DFT code's and VASP's mean charges of an element differed by 0.01 e in the median, and by about 0.3 e at most, in perchlorates, where our DFT code's match a calculation with all the electrons."}, "notes": ["A Bader charge is not an oxidation state: in a salt it's usually smaller, and in an alloy it also counts how the atoms share the space.", "Our own script averages the atoms' charges, and gives any maximum of the density on a bond between two like atoms of a non-metal or metalloid to those atoms.", "Electrons between the atoms, as in an electride, count as an atom's unless the density has a maximum there.", "The values leave out spin–orbit coupling.", "The remaining notes are on the crystal's structure and ground state.", "A partly filled 5f shell has several states in r²SCAN, and a calculation can end in one that is up to 0.1 eV per atom above the lowest, with another gap and another ranking of the magnetic orders. In our tests, r²SCAN's volumes for metals with moments on plutonium ran from 6% too small to 10% too large.", "The ground state's moments on plutonium are the spins alone, without the orbital moments that spin–orbit coupling brings. The real moments on plutonium, and their order, may be quite different, and in many such metals they vanish.", "DFT can miss strong correlation in the 5f bands of plutonium, so the real states at the Fermi level may be quite different.", "r²SCAN can give a metal moments that are too large, or that the real one lacks, and can choose the wrong order."], "caution": "The crystal's structure or ground state is in some doubt; see the notes after the results.", "structure": {"cell": {"a": 6.457, "c": 5.886}, "sites": [["Pu", "6h", 0.8292, 0.6584, 0.25], ["Ge", "2c", "1/3", "2/3", 0.25], ["C", "2a", 0, 0, 0]], "relaxed_in": "r²SCAN", "starting_structure": "a guess, made by putting other elements into another crystal's structure, and relaxing or resizing it with learned potentials"}, "values": {"mean_charges_e": {"Pu": 1.09, "Ge": -1.57, "C": -1.7}, "mean_basin_volumes_Å3": {"Pu": 21.5, "Ge": 29.6, "C": 12.2}}, "ground_state": {"method": "r²SCAN", "program": "our DFT code", "energy_above_hull_meV_per_atom": 0, "magnetic_order": "ferromagnetic"}, "notes_on_the_results": {"notes": ["The remaining notes are on the crystal's structure and ground state.", "Spin–orbit coupling takes the ground state's density of states at the Fermi level from 0.93 to 1.14 per eV per atom. So large a change may come from a sharp peak, and is then unreliable."]}, "run_times": {"this_property": ["Our DFT code, r²SCAN single point with Bader charges (10 atoms, 576 k-points, spin-polarised): 58 s on 16 vCPUs (Intel Xeon)."]}}